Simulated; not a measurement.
{"formula": "Cs3AuPo", "space_group": "P6_3/m", "property": "relaxed structure and formation energy", "method": {"name": "r²SCAN+rVV10", "program": "our DFT code", "known_error": "On compounds with a large volume per atom in our tests, it missed measured formation enthalpies by 0.06 eV per atom and volumes by 1.7% on average."}, "notes": ["A learned potential took the relaxation's first steps, and DFT finished it. No distortion of lower symmetry was looked for, except any that an order of spins or orbitals brings, so the crystal may be unstable against one.", "The values with spin–orbit coupling rest on a further run, with no atom moved. All the others leave it out. In our tests on six compounds, our DFT code and VASP differed by 0.01 eV per atom on average in the coupling's effect on the formation energy.", "The hull is built from a list of measured and predicted phases of these elements, in the same method. Most of those were relaxed by a learned potential and then loosely by DFT, which in a few left the potential's cell as it was.", "In our tests the cohesive energies of 22 transition metals missed by 0.4 eV per atom on average, and a compound carries its elements' errors in proportion.", "Without spin–orbit coupling, which lowers free atoms of Tl, Pb, Bi and Po, the cohesive energy is too high.", "The density takes Po's mass number as 209.", "The states at the Fermi level are averaged over about 0.1 eV.", "The formation energy is relative to bcc Cs, fcc Au and simple cubic Po.", "Nearly all the compounds of Po from which the hull is built are copies of like elements' compounds, so a missing competing phase is likelier than usual.", "Polonium has no stable isotope, so this crystal is radioactive."], "values": {"formation_energy_eV_per_atom": -0.785, "energy_above_hull_meV_per_atom": 24, "cohesive_energy_eV_per_atom": 2.5, "band_gap_eV": 0.0, "states_at_fermi_level_per_eV_per_atom": 0.21, "unenhanced_sommerfeld_coefficient_mJ_per_K2_per_mol_of_atoms": 0.49, "density_g_per_cm3": 5.6, "volume_Å3_per_atom": 47.72, "magnetic_order": "none", "formation_energy_with_spin_orbit_eV_per_atom": -0.743, "band_gap_with_spin_orbit_eV": 0.0, "states_at_fermi_level_with_spin_orbit_per_eV_per_atom": 0.19, "dimensions_of_bonding": 3, "is_polar": false, "nearest_neighbours_Å": {"Au–Au": 2.72, "Cs–Au": 3.42, "Cs–Po": 3.9}, "neighbours": {"Cs": "1 Au at 3.42 Å, 3 Po (2 at 3.90 and 1 at 3.95 Å) and 4 Cs at 4.36 Å", "Au": "2 Au at 2.72 Å (180° apart) and 3 Cs at 3.42 Å", "Po": "9 Cs (6 at 3.90 and 3 at 3.95 Å) [tricapped trigonal prism]"}, "lowest_mixture_of_other_formulas": [{"formula": "Cs2Po", "space_group": "P6_3/mmc", "share_of_atoms": 0.6, "formation_energy_eV_per_atom": -1.135, "structure_is_by_analogy": true}, {"formula": "CsAu", "space_group": "Cmcm", "share_of_atoms": 0.4, "formation_energy_eV_per_atom": -0.321, "structure_is_from": "Alexandria"}], "energy_above_that_mixture_meV_per_atom": 24}, "structure": {"cell": {"a": 10.068, "c": 5.436}, "sites": [["Cs", "6h", 0.3711, 0.077, 0.25], ["Au", "2a", 0, 0, 0.25], ["Po", "2c", "1/3", "2/3", 0.25]], "relaxed_in": "r²SCAN+rVV10", "before_relaxation": {"source": "a guess, made by putting other elements into another crystal's structure, with its cell estimated from like compounds, by learned potentials and a fit to DFT's volumes", "space_group": "P2_1/m", "cell": {"a": 10.071, "b": 5.451, "c": 10.267, "beta": 118.83}, "sites": [["Cs", "2e", 0.0735, 0.25, 0.201], ["Cs", "2e", 0.2973, 0.25, 0.8743], ["Cs", "2e", 0.6257, 0.25, 0.4248], ["Au", "2e", 0.0021, 0.25, 0.5022], ["Po", "2e", 0.6671, 0.25, 0.8336]]}}, "notes_on_the_results": {"notes": ["The crystal's relaxation began in space group P2_1/m with 10 atoms in the primitive cell, and ended within 0.03 Å of the higher symmetry of space group P6_3/m.", "The CsAu in the mixture lies 4 meV per atom below a measured form, which is in space group Pm-3m (COD 1517937).", "Another structure of this formula, one built by analogy with a form of Cs₃AuTe, in space group P2_1/m, lies 1 meV per atom above the crystal, which counts as a tie, and has nearly the same volume.", "No moments survive from a start with parallel spins.", "It has no gap, as the valence and conduction bands overlap, by at least 0.27 eV.", "With spin–orbit coupling it has no gap, as the valence and conduction bands overlap by at least 0.14 eV. Without it there is none, as they overlap by at least 0.27 eV. The two overlaps come from different k-points, so a change in them needn't all be the coupling's."]}, "run_times": {"relaxation_and_ground_state": ["The learned potential PET-MAD, first guess at the structure, which DFT may not use (10 atoms): 11 s on 4 vCPUs (Intel Xeon).", "Our DFT code, r²SCAN+rVV10 single point, 2 runs (10 atoms): 56 s (24 k-points, spin-polarised) and 67 s (64 k-points, light settings) on 4 vCPUs.", "Our DFT code, r²SCAN+rVV10 single point (10 atoms, 64 k-points, spin-polarised, light settings): 35 s on 16 vCPUs (Intel Xeon).", "Our DFT code, r²SCAN+rVV10 relaxation, 3 runs (10 atoms): from 56 s (105 k-points, 2 steps) to 2.8 min (105 k-points, 13 steps) on 16 vCPUs (Intel Xeon), summing to 6.3 min.", "Our DFT code, r²SCAN+rVV10 single point with band energies, 3 runs (10 atoms, 96 k-points): from 31 s (bands at 24 k-points) to 59 s (bands at 160 k-points) on 16 vCPUs (Intel Xeon), summing to 2.3 min.", "Our DFT code, r²SCAN+rVV10 single point with density of states (10 atoms, 48 k-points, 384-point k-mesh for the density of states): 39 s on 16 vCPUs (Intel Xeon).", "Our DFT code, r²SCAN+rVV10+SOC single point with density of states (10 atoms, 48 k-points, 384-point k-mesh for the density of states): 7.7 min on 16 vCPUs (Intel Xeon).", "Our DFT code, r²SCAN+rVV10+SOC single point with band energies (10 atoms, 48 k-points, bands at 15 k-points): 2.0 min on 16 vCPUs (Intel Xeon).", "Together these used 5.4 vCPU-hours."]}}